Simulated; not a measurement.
{"formula": "Sc2TiCo5B2", "space_group": "P4/mbm", "property": "magnetic moments under pressure", "method": {"name": "r²SCAN, from cells of slightly less and more volume with the shape and atoms relaxed, at 0 K", "program": "dft", "known_error": "In our tests of r²SCAN on three strongly magnetic metals, the net moment's fall with pressure was within 12% of the measured one in two of them, but three times too small in YFe₂, and in 29 crystals whose d ln m/d ln V was 1 or more, another meta-GGA found no magnetic order in half, and typically differed by a factor of two in the rest."}, "notes": ["The remaining notes are on the crystal's structure and ground state.", "r²SCAN puts the magnetic metals Cr, Fe and Co too low in energy beside many of their compounds, so one that has been made can seem unstable, most of all where that element is among its competing phases.", "r²SCAN can give a metal moments that are too large, or that the real one lacks, and can choose the wrong order."], "caution": "Some of these results are doubtful; see the notes after them.", "structure": {"cell": {"a": 8.77, "c": 2.964}, "sites": [["Sc", "4g", 0.1756, 0.6756, 0], ["Ti", "2a", 0, 0, 0], ["Co", "2c", 0, 0.5, 0.5], ["Co", "8j", 0.069, 0.2234, 0.5], ["B", "4g", 0.3804, 0.8804, 0]], "relaxed_in": "r²SCAN", "starting_structure": "a calculated one from the Alexandria database"}, "values": {"log_moment_slope_with_log_volume": null, "hydrostatic_bulk_modulus_GPa": 173}, "ground_state": {"method": "r²SCAN", "program": "dft", "energy_above_hull_meV_per_atom": 28, "magnetic_order": "ferrimagnetic", "kind_of_order_is_decided_in_this_method": false}, "notes_on_the_results": {"notes": ["With 2% less and more volume (steps of 0.02 in ln V), and the shape and atoms relaxed, in the same magnetic order, the pressure changes by +3.48 and −3.44 GPa, which is a bulk modulus of 173 GPa. Each 1% of volume changes a by 0.35% and c by 0.31%.", "The integral of the spin density's size, which is 0.37 μB per atom, changes by −21.97% when squeezed and by +8.92% when stretched. Those make no single slope, as where the spin state changes. The squeezed side alone gives a d ln m/d ln V of 10.98 and the stretched side 4.46, and neither counts as a result."]}, "run_times": {"this_property": ["r²SCAN relaxation in a fixed cell, 8 runs (20 atoms, 384 k-points, spin-polarised): from 1.9 min to 5.9 min (both of those: 4 steps) on 16 vCPUs, summing to 30 min."]}}